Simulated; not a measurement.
{"formula": "GaZr2(PO4)3", "space_group": "R-3c", "property": "vacancy", "of": {"defect": "Zr vacancy", "charge": 0}, "method": {"name": "r²SCAN supercell, relaxed in a fixed cell", "program": "dft", "known_error": "In 25 pure metals the vacancy's energy was 0.3 eV from the measured one on average and up to 1.1 eV off, and five vacancies other than O's in compounds with a gap were 0.2 to 1.1 eV too low; no alloy or metallic compound was checked, and of magnetic compounds only two oxides, whose O vacancies were 0.3 and 0.9 eV too high."}, "notes": ["Only the neutral defect was calculated, though in a crystal with a gap a charged one may cost less.", "The remaining notes are on the crystal's structure and ground state.", "The gap in r²SCAN is typically 20 to 30% too narrow, by our tests."], "values": {"formation_energy_with_its_atom_put_in_its_element_eV": null, "element_as": null, "change_of_net_moment_muB": null}, "structure": {"cell": {"a": 8.8, "c": 23.79}, "sites": [["Ga", "6b", 0, 0, 0], ["Zr", "12c", 0, 0, 0.1486], ["P", "18e", 0.2879, 0, 0.25], ["O", "36f", 0.0255, 0.1977, 0.906], ["O", "36f", 0.0357, 0.2077, 0.1981]], "relaxed_in": "r²SCAN", "starting_structure": "a calculated one from the Materials Project"}, "ground_state": {"method": "r²SCAN", "program": "dft", "energy_above_hull_meV_per_atom": 44, "magnetic_order": "none"}, "notes_on_the_results": {"notes": ["Its energy isn't settled. Of the 75 atoms over 5.1 Å away, it moves 3 by more than the 0.5 Å that is allowed. The largest such move is Ga's 3.09 Å, so the supercell may be too small for it, or the crystal unstable. In a supercell of 108 atoms that repeats every 9.4 Å, the calculation gave 5.50 eV for the vacancy, against ω-Zr (space group P6/mmm, lower in r²SCAN than its usual form). The vacancy is set against the supercell relaxed without it, which lies 0.07 eV under the undistorted crystal. A lone vacancy's energy in this crystal may be very different, so nothing here counts as a value. A learned potential (PET-OMat) gave DFT its first guess. Eight further starting structures for DFT had a new bond or two between the vacancy's anions, or one anion moved into the empty site. Those gave no clearly lower form."]}, "run_times": {"this_property": ["The learned potential PET-OMat, relaxations of a supercell with a vacancy (107 atoms, 1 defect position): 3.1 min on 16 vCPUs (Intel Xeon).", "r²SCAN relaxation in a fixed cell, 10 runs (6 k-points): from 2.3 min (107 atoms, 31 steps) to 5.7 min (107 atoms, 30 steps) on 16 vCPUs, summing to 38 min.", "r²SCAN single point, 21 runs: from 22 s (107 atoms, 6 k-points) to 2.2 min (107 atoms, 6 k-points, spin-polarised) on 16 vCPUs, summing to 21 min.", "r²SCAN single point, 2 runs (36 atoms): 16 s (3×3×3 k-mesh) and 23 s (18 k-points) on 4 vCPUs (Intel Xeon).", "Together these used 17 vCPU-hours.", "Its runs, timed or not, include those on the perfect crystal, but not any shared ones behind its element's energy."]}}